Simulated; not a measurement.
{"formula": "YC2", "space_group": "I4/mmm", "property": "dilute substitutional solute", "of": {"solute": "Ga"}, "method": {"name": "r²SCAN supercell, relaxed in a fixed cell and corrected for its strain", "program": "dft", "known_error": "In pure non-magnetic metals, plain r²SCAN missed 22 measured heats of solution by 0.13 eV on average and up to 0.5, 32 changes of volume by 0.6 Å³ and up to 3.8, with transition metals' the worst, and 18 bindings with a vacancy by 0.07 eV and up to 0.2, and all three heats at saturation were 0.3 to 0.7 eV too high; no compound was checked."}, "notes": ["One atom of Ga took the place of one of C or Y in a supercell of 48 atoms that repeats every 9.6 Å, and the atoms were relaxed in the fixed cell. Each of two unlike sites was calculated.", "Only the kinds of vacancy beside the solute were calculated, and the host's commonest may be another.", "The remaining notes are on the crystal's structure and ground state.", "A real form can lie above another if it is made at high pressure or temperature. DFT can also misrank two forms, as r²SCAN puts rutile above anatase, and hcp Co above bcc."], "caution": "Some of these results are doubtful; see the notes after them.", "structure": {"cell": {"a": 3.676, "c": 6.186}, "sites": [["Y", "2a", 0, 0, 0], ["C", "4e", 0, 0, 0.3955]], "relaxed_in": "r²SCAN", "starting_structure": "a measured one from the Crystallography Open Database"}, "values": {"replaces": "C", "heat_of_solution_from_its_element_eV": 2.29, "chemical_potential_of_the_replaced_atom_for_that_heat_from_its_element_eV": 0.0, "heat_of_solution_at_saturation_eV": 2.83, "change_of_volume_Å3_per_solute_atom": 8.4, "strongest_binding_with_a_neighbouring_vacancy_eV": 1.71, "that_vacancy_is_of": "C"}, "ground_state": {"method": "r²SCAN", "program": "dft", "energy_above_hull_meV_per_atom": 53, "magnetic_order": "none"}, "notes_on_the_results": {"notes": ["Its heat of solution on C is 2.29 eV, counted from α-Ga (space group Cmce). By these energies the host lies above a mixture of other phases, and so can't grow in equilibrium. The conditions that those would set stand in for its growth, with a chemical potential, counted from the element at 0 K, of 0.00 eV for C. The heat would be 4.52 eV on Y. At saturation the heat on C is 2.83 eV, with chemical potentials, counted from the elements at 0 K, of −0.54 eV for Ga and 0.00 eV for C, in equilibrium with elemental C, solid Y₄C₇ from the Materials Project and solid YGa₂ from the Materials Project. The higher the heat at saturation, the less dissolves. The host lies 53 meV per atom above its competing phases of other formulas, and is taken as level with them for the chemical potentials, which is a convention: setting them by the host and some of those phases could move a heat by many times that much.", "With the Ga on C, relaxing moves the nearest atom, C, by 0.22 Å inwards. The Ga ends 0.87 Å off the site, and as nearest neighbours has 3 C at 1.83 to 2.15 Å. By the cell's stress and the host's bulk modulus, each atom of Ga would swell the crystal by 8.4 Å³, or 60% of a mean atom's volume. For the fixed cell's strain, 0.03 eV has been taken off its energy there. For a large misfit, larger cells changed the heats by up to 0.2 eV in our three tests, and may change them by more. This state has no moments, and no run started with one on the solute.", "On Y the Ga would change the volume by +0.0 Å³, ends 0.64 Å off the site, and has 5 C at 2.12 to 2.43 Å.", "Its binding energy with a vacancy of C at 1.29 Å is 1.71 eV, so they attract. There the Ga, which is on C, moves 0.65 Å towards the empty site, which is 50% of the way. That is counted from the solute and the vacancy in cells of their own, with every cell corrected for its strain.", "A vacancy of C at 1.29 Å gains 1.71 eV beside the Ga, and alone takes only 0.47 eV in the growth for which the heat of solution is given. So by these energies the Ga would make its own vacancy, and dissolve more cheaply than the heat of solution says, which is for the lone atom.", "No site between the atoms was calculated. Each cell was relaxed again after the Ga, or a lone vacancy's neighbour, had been pushed 0.3 Å off its place, so that no symmetry could hold it. That lowered the cell's energy by 0.12 eV for the lone Ga on C and 0.26 eV for the lone Ga on Y, and the results above are for those forms. A lower form may still have been missed. Zero-point motion and the entropy of vibrations are left out.", "The remaining notes are on the crystal's structure and ground state.", "Another structure of this formula, one from OQMD in space group C2/m, lies 20 meV per atom below the crystal."]}, "run_times": {"this_property": ["Choice of a supercell: 2 s on 16 vCPUs (AMD EPYC).", "r²SCAN single point (3 atoms, 3,456 k-points): 6 s on 4 vCPUs (AMD EPYC).", "r²SCAN single point, 2 runs (3 atoms, 3,456 k-points): 8 to 9 s each on 4 vCPUs (AMD EPYC).", "r²SCAN single point, 6 runs (6×6×6 k-mesh): from 21 s to 1.8 min (both of those: 48 atoms) on 16 vCPUs (AMD EPYC), summing to 5.5 min.", "r²SCAN relaxation in a fixed cell, 13 runs (3×3×3 k-mesh): from 9 s (48 atoms, 7 steps) to 50 s (48 atoms, 8 steps) on 16 vCPUs (AMD EPYC), summing to 5.5 min.", "r²SCAN relaxation in a fixed cell (47 atoms, 3×3×3 k-mesh, 7 steps): 21 s on 16 vCPUs (AMD EPYC).", "Together these used 3.1 vCPU-hours.", "Its runs, timed or not, include those on the perfect crystal, but not any shared ones behind its elements' energies and its competing phases."]}}